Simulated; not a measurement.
{"formula": "Zn3SiAs4", "space_group": "Pmn2_1", "property": "relaxed structure and formation energy", "method": {"name": "r²SCAN", "program": "dft", "known_error": "On compounds other than oxides and halides in our tests, it missed measured formation enthalpies by 0.06 eV per atom and volumes by 1.6% on average. Its competing phases and elements may have used any of our builds. Put on one zero, their energies agreed within 0.13 meV per atom in nine of ten, but about one magnetic run in fifty ended in another state."}, "notes": ["A learned potential took the relaxation's first steps, and DFT finished it. No distortion of lower symmetry was looked for, except any that an order of spins or orbitals brings, so the crystal may be unstable against one.", "The hull is built from a list of measured and predicted phases of these elements, in the same method. Most of those were relaxed by a learned potential and then loosely by DFT, which in a few left the potential's cell as it was.", "The states at the Fermi level are averaged over about 0.1 eV.", "A label such as Zn1 counts that element's sites, in the structure's order.", "The formation energy is relative to hcp Zn, diamond Si and black As (not its usual form).", "Our list of phases has no other structure of this formula, so none was compared."], "values": {"formation_energy_eV_per_atom": -0.14, "energy_above_hull_meV_per_atom": 110, "cohesive_energy_eV_per_atom": 2.71, "band_gap_eV": 0.0, "states_at_fermi_level_per_eV_per_atom": 0.46, "unenhanced_sommerfeld_coefficient_mJ_per_K2_per_mol_of_atoms": 1.08, "density_g_per_cm3": 5.01, "volume_Å3_per_atom": 21.72, "magnetic_order": "none", "dimensions_of_bonding": 3, "is_polar": true, "nearest_neighbours_Å": {"Si–As": 2.35, "Zn–As": 2.42}, "neighbours": {"Zn1": "4 As (1 at 2.42, 2 at 2.43 and 1 at 2.44 Å) [ZnAs₄ tetrahedron, angles 106 to 114°]", "Zn2": "4 As at 2.42 to 2.48 Å [ZnAs₄ tetrahedron, angles 101 to 114°]", "Si": "4 As (2 at 2.35, 1 at 2.36 and 1 at 2.37 Å) [SiAs₄ tetrahedron]", "As1": "1 Si at 2.36 Å and 3 Zn (1 at 2.42 and 2 at 2.48 Å)", "As2": "1 Si at 2.37 Å and 3 Zn (1 at 2.44 and 2 at 2.46 Å)", "As3": "1 Si at 2.35 Å and 3 Zn (1 at 2.42, 1 at 2.43 and 1 at 2.45 Å)"}, "shortest_distances_of_other_pairs_Å": {"Zn–Zn": 3.8, "Zn–Si": 3.82}, "lowest_mixture_of_other_formulas": [{"formula": "ZnSiAs2", "space_group": "I-42d", "share_of_atoms": 0.5, "formation_energy_eV_per_atom": -0.279, "structure_is_from": "the Materials Project"}, {"formula": "Zn3As2", "space_group": "I4_1/acd", "share_of_atoms": 0.312, "formation_energy_eV_per_atom": -0.221, "structure_is_from": "the Materials Project"}, {"formula": "ZnAs2", "space_group": "P2_1/c", "share_of_atoms": 0.188, "formation_energy_eV_per_atom": -0.223, "structure_is_from": "the Materials Project"}], "energy_above_that_mixture_meV_per_atom": 110}, "structure": {"cell": {"a": 7.639, "b": 6.815, "c": 6.676}, "sites": [["Zn", "2a", 0, 0.1587, 0], ["Zn", "4b", 0.2485, 0.6628, 0.0053], ["Si", "2a", 0, 0.8336, 0.4938], ["As", "2a", 0, 0.1553, 0.3621], ["As", "2a", 0, 0.8334, 0.8487], ["As", "4b", 0.2466, 0.6699, 0.3673]], "relaxed_in": "r²SCAN", "before_relaxation": {"source": "a calculated one from the Alexandria database", "space_group": "Pmn2_1", "cell": {"a": 7.8, "b": 6.837, "c": 6.773}, "sites": [["Zn", "2a", 0, 0.1596, 0], ["Zn", "4b", 0.2479, 0.6651, 0.003], ["Si", "2a", 0, 0.8335, 0.4915], ["As", "2a", 0, 0.1576, 0.3616], ["As", "2a", 0, 0.831, 0.8456], ["As", "4b", 0.2461, 0.6719, 0.3651]]}}, "notes_on_the_results": {"notes": ["Through its 4 As, each Zn shares corners with 8 Zn (Zn–As–Zn 101 to 112°) and 4 Si. Through its 4 As, Si shares corners with 12 Zn.", "No lower state came from starting with parallel spins."]}, "run_times": {"relaxation_and_ground_state": ["The learned potential PET-MAD, first guess at the structure, which DFT may not use (16 atoms): 12 s on 4 vCPUs (AMD EPYC).", "r²SCAN single point, 2 runs (16 atoms): 30 s (96 k-points, light settings) and 32 s (36 k-points, spin-polarised) on 4 vCPUs (Intel Xeon).", "r²SCAN single point, 3 runs (16 atoms): from 20 s (96 k-points, spin-polarised, light settings) to 35 s (256 k-points) on 16 vCPUs (Intel Xeon), summing to 81 s.", "r²SCAN relaxation (16 atoms, 120 k-points, 5 steps): 40 s on 16 vCPUs (Intel Xeon).", "r²SCAN single point with band energies (16 atoms, 128 k-points, bands at 142 k-points): 61 s on 16 vCPUs (Intel Xeon).", "Together these used 53 vCPU-minutes."]}}